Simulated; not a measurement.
{"formula": "MnSnTe2", "space_group": "R-3m", "property": "lattice thermal conductivity", "of": {"temperature_K": 600}, "method": {"name": "the phonons' Boltzmann equation with three-phonon, four-phonon and isotope scattering but none by electrons or spins, and wave-like tunnelling between branches, on forces from r²SCAN+rVV10", "program": "The DFT code, phono3py 4.13 and FourPhonon 1.3, with our own scripts for the force constants", "known_error": "In our tests near 300 K, some in PBEsol, crystals that were too anharmonic for this method or had imaginary modes came out at 0.3 to 4 times the measured value."}, "notes": ["The crystal is taken as perfectly ordered, and any mixing of its elements on one kind of site, as in a solid solution, would usually lower the conductivity, and greatly if their masses differ widely.", "The supercells' electrons are smeared by 0.2 eV, which weakens any anomaly that comes from the Fermi surface.", "Wavevectors q are in the reciprocal axes of the conventional cell.", "The values leave out spin–orbit coupling.", "The remaining notes are on the crystal's structure and ground state.", "r²SCAN+rVV10 can give a metal moments that are too large, or that the real one lacks, and can choose the wrong order."], "caution": "Some of these results are doubtful; see the notes after them.", "values": {"conductivity_W_per_m_K": null}, "structure": {"cell": {"a": 4.279, "c": 21.269}, "sites": [["Mn", "3a", 0, 0, 0], ["Sn", "3b", 0, 0, 0.5], ["Te", "6c", 0, 0, 0.2588]], "relaxed_in": "r²SCAN+rVV10", "starting_structure": "a calculated one from the Alexandria database"}, "ground_state": {"method": "r²SCAN+rVV10", "program": "dft", "energy_above_hull_meV_per_atom": 54, "magnetic_order": "antiferromagnetic"}, "notes_on_the_results": {"notes": ["The conductivity isn't settled, since in displacements as large as thermal motion's at 600 K the cubic forces are 39.3% of the harmonic ones, and we trust force constants of the lattice at rest only up to 30%. The fitted force constants give no imaginary phonon.", "Its phonons' widths are on average 11.0% of their frequencies, where we trust this perturbation theory only up to 8%. Without four-phonon scattering, whose calculated rates are unsure once they are so high, the mean width would be 5.6%. The solution itself came to 0.90 W/(m K), as a mean over directions. That and the figures below may be far off, and count as no values. In our tests, crystals that were too anharmonic mostly came out at 0.4 to 0.9 times their measured conductivities, but CuI at 4 times. The force constants were fitted to the forces in 78 randomly displaced supercells, without the long-range forces of Born charges, which need a gap.", "By direction, the solution came to 0.84 W/(m K) in the plane of a and b, and 1.00 along c.", "The forces are those of the antiferromagnetic state that was calculated, at 0 K. Heat that the spins carry is left out, and so is their scattering of phonons. That scattering would lower the lattice's part, above all where the spins are disordered. In r²SCAN+rVV10 the crystal has no gap, or one of under 0.1 eV. Heat that electrons carry, which is most of a good metal's, is left out, and so is their scattering of phonons. In our test, InAs, InSb and black phosphorus, whose calculated gaps are under 0.1 eV, came within 13% of their measured conductivities. Cu, TiC and θ-TaN came within 15% of the lattice's part in published calculations that have that scattering, but W was 4 times as high. Al was about 2 to 3.5 times as high as published even without it. TiN, HfN, TaC and NbC, which were checked for their high values, were 4 to 9 times as high as published lattice parts.", "The heat capacity is 1.47 MJ/(m³ K). In displacements as large as classical thermal motion's, the cubic forces are 39% of the harmonic ones. The strongest bonds set that figure, which says little of a loosely held atom. Over all the modes, most of which carry little heat, the phonons' widths are on average 11.0% of their frequencies, and would be 5.6% without four-phonon scattering. Four-phonon collisions make 27% of the scattering of those that carry the heat.", "Half of the heat is carried by phonons below 48 cm⁻¹, and nine tenths below 95, in a spectrum that reaches 161. Half is carried by free paths of over 3.3 nm, in modes that hold 4.8% of the heat capacity. Half is carried by phonons that are faster than 1.6 km/s, and half by those that live longer than 1.9 ps. These medians follow whichever modes still carry the heat, so more scattering can raise them.", "By frequency, in steps of 20 cm⁻¹ from zero, the shares of the heat are 15, 22, 34, 8, 13 and 4%, with 3% above 120. By branch, counted from the lowest at each wavevector, the first 6 carry 32, 24, 18, 1, 3 and 4%, and the other 6 together 17%.", "These are the 8 modes with the largest shares of the heat on this mesh of 3,249 wavevectors, each with its number of equivalent wavevectors, its frequency, speed and lifetime, and their joint share: branch 1 at q = (0, 1/19, 1/3), ×6, 12 cm⁻¹, 1.8 km/s, 37 ps, 2.0%; branch 1 at q = (1/19, 1/19, 0), ×6, 14 cm⁻¹, 1.7 km/s, 42 ps, 1.7%; branch 2 at q = (1/19, 0, 1/3), ×6, 13 cm⁻¹, 1.8 km/s, 28 ps, 1.6%; branch 3 at q = (1/19, 0, 0), ×6, 16 cm⁻¹, 3.6 km/s, 6.6 ps, 1.5%; branch 1 at q = (1/19, 0, 1/3), ×6, 13 cm⁻¹, 2.0 km/s, 20 ps, 1.4%; branch 2 at q = (1/19, 0, 0), ×6, 11 cm⁻¹, 2.5 km/s, 11 ps, 1.2%; branch 3 at q = (0, 0, 1/3), ×2, 19 cm⁻¹, 3.5 km/s, 12 ps, 1.1%; branch 1 at q = (1/19, 1/19, 2/3), ×12, 23 cm⁻¹, 1.6 km/s, 16 ps, 1.0%. The modes nearest Γ also stand for the longer waves that the mesh misses, so their shares, and those of the lowest frequencies, depend on the mesh. The four-phonon rates are sampled at random, so the lifetime and share of a mode that is scattered mostly that way can be far off.", "It would be 40% higher without four-phonon scattering, the same with one isotope of each element, and the same by relaxation times, which treat every collision as resisting the flow. Tunnelling between modes gives 28% of it, or 0.25 W/(m K), which is left out of the shares of the heat above. Our own correction for the longest sound waves, which phono3py's mesh samples poorly, gives 4% of the conductivity. In grains of 100 nm, whose walls scatter every phonon, it is 0.84 W/(m K), or 93% as much. That includes 0.25 W/(m K) of tunnelling, which was calculated again with the walls' scattering added to the modes' widths. Of the heat in those grains, tunnelling aside, half is carried below 49 cm⁻¹ and nine tenths below 97, and the lowest three branches carry 72%. With tunnelling, the conductivity within such a grain is 0.80 W/(m K) along a, 0.80 along b and 0.94 along c. Tunnelling isn't calculated again for the mean values without four-phonon scattering and with one isotope of each element, but is held at 0.25 W/(m K).", "By the fitted force constants, the lowest optical mode at Γ is 68 cm⁻¹, moving the atoms mostly perpendicular to c, with 70% of its kinetic energy on Sn and 30% on Te; and the lowest mode of the waves that double the cell, at q = (0, 1/2, 1), is 42 cm⁻¹, moving the atoms mostly perpendicular to c, with 46% of its kinetic energy on Sn, 40% on Te and 13% on Mn. A mode can be low because its atoms are heavy, so these shares needn't show which atom is held most loosely.", "At 600 K its phonons are strongly damped. Heat then also shifts their frequencies, which is left out, and can change the value by a third or more.", "A separate calculation of its harmonic spectrum, by frozen waves, found no imaginary mode at its own wavevectors.", "The remaining notes are on the crystal's structure and ground state.", "A non-collinear magnetic order, of which none was calculated, is likely to be lower."]}, "run_times": {"this_property": ["Drawing of randomly displaced supercells: 1 s on 4 vCPUs (Intel Xeon).", "r²SCAN+rVV10 single point, 82 runs (spin-polarised): from 22 s (32 atoms, 18 k-points) to 2.8 min (40 atoms, 24 k-points) on 16 vCPUs, summing to 99 min.", "phono3py and FourPhonon, phonon Boltzmann transport with three-phonon scattering and randomly sampled four-phonon processes, after a fit of force constants to given forces (4 atoms, 3,249 three-phonon q-points): 2.1 min on 16 vCPUs (AMD EPYC).", "Together these used 27 vCPU-hours."]}}